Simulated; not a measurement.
{"formula": "KNaCoO3", "space_group": "C2/c", "property": "magnetic ordering temperature, exchange couplings and magnons", "method": {"name": "r²SCAN+U (U = 2.3 eV on Co) fit to collinear orders' energies, with a classical Monte Carlo", "program": "The DFT code and UppASD 6.0.2", "known_error": "On oxides and fluorides with a U it was mostly too low, and came within a quarter of the measured ordering temperature for 7 of 9 in our first test but only 1 of 11 in a second, where it gave 0.1 to 2 times the measured one, and it was far too high for a ferromagnetic iodide."}, "notes": ["The couplings are from the energies of collinear orders, with the relaxed crystal held. 16 runs were made, in cells of up to 24 atoms. The k-meshes have 32 to 64 points.", "The magnons are from linear spin-wave theory without anisotropy.", "The Curie–Weiss temperature is much rougher than an ordering temperature, and can have the wrong sign where couplings compete.", "A coupling's neighbours are the number of such pairs that an atom of its first site has, on average.", "With the same couplings, quantum spins S would have mean-field and Curie–Weiss temperatures (S + 1)/S times as large as these classical ones.", "With a U the couplings and magnons may still be too strong. Classical spins order too low, which can hide that in the temperature.", "The remaining notes are on the crystal's structure and ground state.", "In our tests on oxides, the gap in r²SCAN with a U missed measured ones by 0.5 eV on average, and was about as often too wide as too narrow.", "r²SCAN+U can choose the wrong magnetic order, or give one to a crystal that really has none."], "structure": {"cell": {"a": 5.596, "b": 10.947, "c": 5.274, "beta": 98.64}, "sites": [["K", "4e", 0, 0.2444, 0.25], ["Na", "4e", 0, 0.9224, 0.25], ["Co", "4e", 0, 0.5558, 0.25], ["O", "4e", 0, 0.7138, 0.25], ["O", "8f", 0.2076, 0.4629, 0.5036]], "relaxed_in": "r²SCAN+U (U = 2.3 eV on Co)", "starting_structure": "a calculated one from the Alexandria database"}, "values": {"neel_temperature_K": 32, "mean_field_temperature_K": 80, "curie_weiss_temperature_K": -79, "model_keeps_the_order": true, "magnon_bandwidth_meV": 15, "fastest_magnon_speed_km_per_s": 6.0, "slowest_magnon_speed_km_per_s": 2.2, "mean_spins_with_what_they_induce_μB": {"Co": 3.0}, "chief_couplings": [{"pair": "Co–Co", "distance_Å": 2.91, "neighbours": 2, "spins": "opposed", "J_meV": -9.2}, {"pair": "Co–Co", "distance_Å": 5.27, "neighbours": 2, "spins": "parallel", "J_meV": 0.35}, {"pair": "Co–Co", "distance_Å": 5.53, "neighbours": 2, "spins": "opposed", "J_meV": 0.2}, {"pair": "Co–Co", "distance_Å": 5.92, "neighbours": 2, "spins": "opposed", "J_meV": -1.1}, {"pair": "Co–Co", "distance_Å": 5.94, "neighbours": 2, "spins": "opposed", "J_meV": -0.22}, {"pair": "Co–Co", "distance_Å": 6.15, "neighbours": 4, "spins": "parallel", "J_meV": -0.13}]}, "ground_state": {"method": "r²SCAN+U", "program": "dft", "energy_above_hull_meV_per_atom": 31, "magnetic_order": "antiferromagnetic"}, "notes_on_the_results": {"notes": ["They are fitted to E = −Σ J e·e over pairs of unit vectors, so a positive J favours parallel spins. There are 7 couplings, out to 6.1 Å, which take in those of longer bonds. Of the couplings, 1 is too small to tell from none, and taken as none. The fit misses the energies by 0.07 meV per spin, where those energies span 21 meV per spin.", "All of one atom's couplings add up to: Co +20.8 meV. In such a sum each counts as positive where it favours this order. In the model, parallel spins lie 21 meV per spin above this order, with the structure held.", "In the model this order is stable against every small turn, so no spiral, canting or other order lies lower."]}, "run_times": {"this_property": ["r²SCAN+U single point, 8 runs (spin-polarised): from 30 s (12 atoms, 64 k-points) to 66 s (24 atoms, 32 k-points) on 4 vCPUs (Intel Xeon), summing to 6.0 min.", "r²SCAN+U single point, 8 runs (24 atoms, spin-polarised): from 7 s to 25 s (both of those: 32 k-points) on 16 vCPUs, summing to 1.9 min.", "UppASD, classical Heisenberg Monte Carlo temperature scan with the model's ground state and spin waves (2 spins and 14 couplings per cell, supercells of some thousands of spins): 17 s on 16 vCPUs (Intel Xeon).", "Together these used 60 vCPU-minutes."]}}